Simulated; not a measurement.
{"property": "core-level binding energies and their shifts (XPS)", "surface": "bare Si₀.₅Ge₀.₅(100), with buckled dimers (p(2×2))", "species": "SiMe3(NHSiMe3) (hexamethyldisilazane), adsorbed whole. Its N is bonded to 1 Si of the surface.", "structure_from": "r²SCAN+rVV10 in our DFT code relaxed it, after a search with a learned potential. It's the lowest structure found in which the adsorbate stays whole, and its reactions, which may lead lower, weren't searched for. In that functional it lies at -1.04 eV from the clean slab and the free adsorbate.", "series": ["Core levels after adsorption of trimethylsilyl compounds, Me3SiX, on bare Si₀.₅Ge₀.₅(100), with buckled dimers (p(2×2)), changing the group X", "Core levels after adsorption of SiMe3(NHSiMe3) on the bare (100) faces of group IV, changing the crystal", "Core levels after adsorption of SiMe3(NHSiMe3) on Si₀.₅Ge₀.₅(100), changing how the surface is ended"], "slab": "The slab was cut from the bulk crystal, with 7 atomic layers and an H-capped back. The lowest 2 layers and their H are held. Here its cell has 30 Si, 28 Ge, 35 H, 6 C and N in all, on 1.22 nm², which makes 0.82 of the added species per nm². The alloy is one random arrangement, with each layer half Ge and every dimer Si–Ge, whereas Ge gathers at a real face.", "definition": "A binding energy is the energy that takes one electron out of that atom's core shell, with the other electrons relaxed and the nuclei held, as in the main line of an X-ray photoelectron spectrum (XPS). It counts from the clean face's vacuum level, with the substrate's own lines held where they are on the clean face, as spectra are aligned in practice. A measured spectrum counts from the sample's Fermi level, and so lies several eV lower, so it's the distances between the lines here, the substrate's included, that compare with one. A shift is this line less the other, so that a positive one is a higher binding energy. Its initial-state part is the change in the depth of the shell's Kohn–Sham level without a hole, and its final-state part is the rest, which is negative where the hole is better screened. Satellites, multiplets and vibrations are left out.", "method": "Plane-wave PAW DFT in VASP 6.6.1, in r²SCAN, HSE06 and PBEsol, all on that one structure, with a cutoff of 450 eV, real-space projectors, Gaussian smearing of 0.05 eV, a shifted 2×2 mesh, and the Coulomb kernel cut off across the vacuum. The PAW files are Si_GW, Ge_d, H, C and N_GW. Each energy is the difference of two self-consistent total energies, with and without the hole (ΔSCF). The hole is spherical and has no spin, and the rest of the core is frozen. The runs have no spin. The electron leaves the slab. Our own classical correction turns the thin slab, with a hole in every cell, into a thick solid with one hole. It treats the hole as a charge in a layered dielectric (after Komsa and Pasquarello, Phys. Rev. Lett. 110, 095505, 2013), whose permittivity is the slab's own answer to a field in r²SCAN. With a hole the bands' fillings are held, with few or no empty bands, so VASP's warnings of too few bands and of their order are expected. The energy is minimised until a step gains under 3 meV, or for at most 16 steps (twice, if those still gain over 30), in PBEsol from the ground state's orbitals, and then in each other functional from the last one's. That aims at the state which grows out of the ground state, though where the hole pulls an empty level down, electrons can drift into it. Ge's 3d shell is in the valence, so a hole in its 3p shell stands in for one in 3d. HSE06 took one point of that mesh, plus r²SCAN's change from there to the whole mesh. Charges are Bader's, from critic2, and count the hole's own. They're only a rough guide to a shift, since a hole makes its atom's basin swell, and the border between two atoms of one element moves easily. So a species' gain of Bader electrons overstates what the hole draws from the slab, most of all where its atom is bonded to the surface. A bond here is a distance within about 0.4 Å of the sum of two covalent radii.", "scale": "The calculation gives only differences, so each functional is made to match one measured line of each element, which no shift depends on: Si 2p3/2 at 107.1 eV in SiH4 gas (our estimate from the 107.3 eV that Ozaki et al., 2016 give for Si 2p, which we take for the doublet's centre); N 1s at 405.52 eV in NH3 gas (as given by Jana and Herbert, 2023); C 1s at 290.84 eV in CH4 gas (as given by Wang and Chong, 2025); Ge 3d5/2 at 36.85 eV in GeH4 gas (our estimate from the unresolved doublet's 36.9 eV in Perry and Jolly, 1973, on a later calibration).", "known_errors": "Our lab check was on bare and ended faces of Si, Ge, diamond and SiC, small organic molecules on Si and Ge, and bare III–V faces. r²SCAN missed 31 measured shifts between two lines of one element in one sample by 0.12 eV on average, or 25% of their mean size (HSE06 by 0.12 eV and PBEsol by 0.14 eV), and by 0.6 at most, and had the right sign in 24 of the 25 of 0.2 eV or more. It missed 6 distances between lines of unlike elements by 0.17 eV on average, or 0.06% (HSE06 by 0.16 eV and PBEsol by 0.24 eV), and by 0.3 at most. In a change of those from one species or surface to another it missed by 0.23 eV, or 25% of the changes' mean size. That met our own marks. It had no case like this one, with such a species on this sort of substrate, so these values' errors may be larger. On the molecules by which we chose the PAW files, r²SCAN's shifts differed on average from those of all-electron PySCF, whose whole core relaxes, by 0.18 eV for Si (7%; 6 molecules; 0.11 eV in the final-state part alone), 0.04 eV for N (1%; 8 molecules; 0.02 eV in the final-state part alone), 0.05 eV for C (1%; 10 molecules; 0.03 eV in the final-state part alone) and 0.04 eV for Ge (1%; 5 molecules; 0.10 eV in the final-state part alone). In tests on a few insulators and semiconductors, a line moved by 0.03 eV on average and 0.16 at most with the holes twice as far apart, at the same coverage (21 holes, in PBEsol); by 0.03 eV on average and 0.10 at most with a thicker slab (9 holes, in PBEsol); by 0.01 eV on average and 0.08 at most with a finer k-mesh (15 holes, in PBEsol); by 0.03 eV on average and 0.13 at most with a cutoff of 600 eV and exact projectors (9 holes, in r²SCAN). Between our thin slabs of one compound, the distance of the substrate's own lines from each other varies by up to about 0.4 eV (0.7 in SrTiO₃). No shift of a surface species from a free molecule was checked against measurements, and such a one also has the error of the face's vacuum level. The lines are for this coverage, and include the field of the species in the other cells. In three PBEsol tests outside metals, a quarter of the coverage moved a line by 0.14 to 0.37 eV, or 14 to 27% of the species' change to the vacuum level. A line also depends on its structure: bonds 0.02 Å shorter moved one molecule's Hf 4f by 0.22 eV.", "substrate": {"about": "Its own lines are of a hole on one atom near the clean slab's middle, which is only 4 Å under its outermost atoms, moved by their initial-state shifts to the mean of that element's atoms there.", "binding_energy_eV": {"Si 2p3/2": {"r²SCAN": 104.21, "HSE06": 104.23, "PBEsol": 104.29}, "Ge 3d5/2": {"r²SCAN": 33.92, "HSE06": 33.94, "PBEsol": 33.93}}, "standard_deviation_of_those_atoms'_levels_in_r²SCAN_eV": {"Si": 0.13, "Ge": 0.08}, "electronic_permittivity_in_the_slab's_middle_in_r²SCAN": 13.9, "change_of_the_vacuum_level_from_the_clean_face's_in_r²SCAN_eV": -1.39}, "lines": [{"line": "Si 2p3/2", "atom": "Si1", "which_is": "Si in SiMe3(NHSiMe3), bonded to 3 C and N", "atoms_like_it_with_itself": 2, "bond_lengths_ang": {"C": [1.84, 1.86, 1.87], "N": [1.86]}, "height_over_the_clean_face's_outermost_heavy_atom_ang": 2.3, "binding_energy_eV": {"r²SCAN": 106.53, "HSE06": 106.52, "PBEsol": 106.4}, "shifts": [{"from": "the substrate's own line", "eV": {"r²SCAN": 2.32, "HSE06": 2.3, "PBEsol": 2.11}, "initial-state_part_in_r²SCAN_eV": 0.71, "final-state_part_in_r²SCAN_eV": 1.61}, {"from": "free SiMe3(NHSiMe3)'s Si bonded to N and 3 C", "eV": {"r²SCAN": 0.64, "HSE06": 0.61, "PBEsol": 0.52}, "initial-state_part_in_r²SCAN_eV": 2.15, "final-state_part_in_r²SCAN_eV": -1.51}], "in_r²SCAN": {"bader_charge_without_and_with_the_hole_e": [2.83, 1.96], "species'_gain_of_bader_electrons_with_the_hole": 0.17, "range_of_the_like_atoms'_initial-state_shifts_from_this_one_eV": [0.0, 0.11], "correction_for_the_hole's_images_already_included_eV": 2.93}}, {"line": "N 1s", "atom": "N2", "which_is": "N in SiMe3(NHSiMe3), bonded to H and 2 Si, and to Si of the surface", "atoms_like_it_with_itself": 1, "bond_lengths_ang": {"H": [1.03], "Si": [1.86, 1.86], "surface Si": [2.0]}, "height_over_the_clean_face's_outermost_heavy_atom_ang": 1.5, "binding_energy_eV": {"r²SCAN": 404.49, "HSE06": 404.49, "PBEsol": 404.41}, "shifts": [{"from": "free SiMe3(NHSiMe3)'s N bonded to H and 2 Si", "eV": {"r²SCAN": 1.38, "HSE06": 1.37, "PBEsol": 1.21}, "initial-state_part_in_r²SCAN_eV": 3.56, "final-state_part_in_r²SCAN_eV": -2.18}], "in_r²SCAN": {"bader_charge_without_and_with_the_hole_e": [-2.0, -1.66], "species'_gain_of_bader_electrons_with_the_hole": 0.23, "correction_for_the_hole's_images_already_included_eV": 2.78}}, {"line": "C 1s", "atom": "C3", "which_is": "C in SiMe3(NHSiMe3), bonded to 3 H and Si", "atoms_like_it_with_itself": 6, "bond_lengths_ang": {"H": [1.09, 1.09, 1.09], "Si": [1.87]}, "height_over_the_clean_face's_outermost_heavy_atom_ang": 3.1, "binding_energy_eV": {"r²SCAN": 289.74, "HSE06": 289.71, "PBEsol": 289.69}, "shifts": [{"from": "free SiMe3(NHSiMe3)'s C bonded to 3 H and Si", "eV": {"r²SCAN": 0.15, "HSE06": 0.11, "PBEsol": 0.05}, "initial-state_part_in_r²SCAN_eV": 1.61, "final-state_part_in_r²SCAN_eV": -1.46}], "in_r²SCAN": {"bader_charge_without_and_with_the_hole_e": [-0.74, -1.42], "species'_gain_of_bader_electrons_with_the_hole": 0.15, "range_of_the_like_atoms'_initial-state_shifts_from_this_one_eV": [-0.3, 0.13], "correction_for_the_hole's_images_already_included_eV": 3.05}}, {"line": "Si 2p3/2", "atom": "Si4", "which_is": "surface Si bonded to 3 Ge, and to N of the species", "atoms_like_it_with_itself": 1, "bond_lengths_ang": {"Ge": [2.44, 2.45, 2.49], "species N": [2.0]}, "height_over_the_clean_face's_outermost_heavy_atom_ang": -0.3, "binding_energy_eV": {"r²SCAN": 105.01, "HSE06": 105.06, "PBEsol": 105.03}, "shifts": [{"from": "the substrate's own line", "eV": {"r²SCAN": 0.8, "HSE06": 0.83, "PBEsol": 0.74}, "initial-state_part_in_r²SCAN_eV": 0.77, "final-state_part_in_r²SCAN_eV": 0.03}], "in_r²SCAN": {"bader_charge_without_and_with_the_hole_e": [0.6, -0.02], "correction_for_the_hole's_images_already_included_eV": 2.46}}], "agreement_of_the_functionals": {"shifts_whose_sign_they_agree_on": 4, "shifts_whose_sign_they_disagree_on": 0, "other_shifts_within_0.1_eV_of_zero_in_one_or_more": 1, "their_mean_span": "0.14 eV, or 13% of the shifts' mean size"}, "clean_face's_top_atoms'_binding_energies_in_r²SCAN_eV": ["Si bonded to 3 Ge, 0.9 Å deep: 104.36", "Si bonded to Si and 2 Ge, 0.9 Å deep: 104.31", "Si bonded to 2 Si and Ge, 0.9 Å deep: 104.28", "Si bonded to Si and 3 Ge, 1.6 Å deep: 104.17"], "structure": {"about": "In Å, with z along the outward normal. The atoms with lines are numbered, and the rest of the species and the slab's nearest atoms follow.", "cell_ang": [[11.067, 0.0, 0.0], [0.0, 11.067, 0.0], [0.0, 0.0, 25.0]], "atoms": ["Si1 0.00 0.00 0.00", "N2 -1.64 0.38 -0.79", "C3 -2.33 2.84 0.80", "Si4 -1.72 1.08 -2.66", "C -0.17 -1.77 0.55", "H -0.36 -2.41 -0.31", "H 0.78 -2.11 0.98", "H -0.95 -1.93 1.28", "C 1.39 0.17 -1.19", "H 1.19 -0.28 -2.16", "H 2.26 -0.35 -0.77", "H 1.67 1.22 -1.35", "C 0.42 1.20 1.36", "H -0.25 1.26 2.22", "H 0.55 2.21 0.95", "H 1.40 0.88 1.73", "Si -2.84 1.09 0.44", "C -4.64 0.89 -0.03", "C -2.76 0.00 1.97", "H -1.93 2.94 1.81", "H -3.19 3.50 0.70", "H -1.57 3.21 0.11", "H -4.92 1.21 -1.03", "H -4.96 -0.14 0.12", "H -5.19 1.52 0.68", "H -3.51 0.41 2.66", "H -1.82 -0.06 2.50", "H -3.09 -1.01 1.73", "H -2.03 -0.56 -0.98", "Ge -2.47 -0.86 -3.93", "Ge 0.28 1.95 -3.78", "Ge -3.46 2.86 -2.46", "Ge 3.12 -1.14 -3.86", "Ge 1.33 3.77 -2.38", "Si 5.22 -0.26 -3.21", "Ge -4.19 -1.86 -2.36", "Ge 2.21 -2.97 -2.38", "Si 6.02 1.79 -4.00", "Ge 1.68 0.39 -5.17", "Si -3.78 0.42 -5.47", "Ge -1.00 3.18 -5.46"]}, "run_times": ["the ground state of a slab in VASP, in PBEsol and then r²SCAN, with its answer to a field (100 atoms): 968 s on 16 vCPUs (AMD EPYC).", "the ground state of a slab in VASP, in PBEsol and then r²SCAN and then HSE06 (100 atoms): 1,071 s on 16 vCPUs (AMD EPYC).", "a core hole of a slab in VASP, in PBEsol and then r²SCAN, 4 runs (100 atoms): 385 to 769 s each on 16 vCPUs (AMD EPYC, Intel Xeon).", "a core hole of a slab in VASP, in PBEsol and then r²SCAN and then HSE06, 4 runs (100 atoms): 805 to 1,616 s each on 16 vCPUs (AMD EPYC)."]}